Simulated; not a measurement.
{"formula": "Zr2TiNi3PdAs4", "space_group": "Pm", "property": "electric field gradients and quadrupole couplings", "method": {"name": "r²SCAN", "program": "our DFT code", "known_error": "In our tests on 74 crystals, 83 quadrupole couplings of various elements lay typically 10% from the measured ones, and within 25% four times in five, though small ones can be far off."}, "notes": ["The gradients are for atoms at rest. Vzz is the tensor's principal value of largest size. A coupling is the size of eQVzz/h, for the isotope's tabulated quadrupole moment Q (Stone, IAEA, INDC(NDS)-0833, 2021). A site's number counts its element's sites in the structure's order."], "caution": "Some of these results are doubtful; see the notes after them.", "values": {"sites": {"Zr1": {"Vzz_1e21_V_per_m2": -3.27, "asymmetry": 0.26, "isotope": "91Zr", "quadrupole_coupling_size_MHz": 13.9, "highest_NQR_line_MHz": 4.12}, "Zr2": {"Vzz_1e21_V_per_m2": 5.66, "asymmetry": 0.77, "isotope": "91Zr", "quadrupole_coupling_size_MHz": 24.1, "highest_NQR_line_MHz": 6.62}, "Ti": {"Vzz_1e21_V_per_m2": -1.56, "asymmetry": 0.83, "isotope": "49Ti", "quadrupole_coupling_size_MHz": 9.33, "highest_NQR_line_MHz": 1.85}, "Ni1": {"Vzz_1e21_V_per_m2": -1.76, "asymmetry": 0.28, "isotope": "61Ni", "quadrupole_coupling_size_MHz": 6.9, "highest_NQR_line_MHz": 3.5}, "Ni2": {"Vzz_1e21_V_per_m2": 3.36, "asymmetry": 0.09, "isotope": "61Ni", "quadrupole_coupling_size_MHz": 13.2, "highest_NQR_line_MHz": 6.6}, "Ni3": {"Vzz_1e21_V_per_m2": 1.76, "asymmetry": 0.68, "isotope": "61Ni", "quadrupole_coupling_size_MHz": 6.91, "highest_NQR_line_MHz": 3.71}, "Pd": {"Vzz_1e21_V_per_m2": null}, "As1": {"Vzz_1e21_V_per_m2": 12.4, "asymmetry": 0.81, "Vzz_axis": "at 54° to its shortest bond (to Ni)", "isotope": "75As", "quadrupole_coupling_size_MHz": 93.0, "highest_NQR_line_MHz": 51.3}, "As2": {"Vzz_1e21_V_per_m2": -1.76, "asymmetry": 0.73, "Vzz_axis": "along b", "isotope": "75As", "quadrupole_coupling_size_MHz": 13.2, "highest_NQR_line_MHz": 7.18}, "As3": {"Vzz_1e21_V_per_m2": 5.82, "asymmetry": 0.33, "Vzz_axis": "towards a neighbouring Ni", "isotope": "75As", "quadrupole_coupling_size_MHz": 43.7, "highest_NQR_line_MHz": 22.3}, "As4": {"Vzz_1e21_V_per_m2": 9.88, "asymmetry": 0.15, "Vzz_axis": "towards a neighbouring Ni", "isotope": "75As", "quadrupole_coupling_size_MHz": 74.3, "highest_NQR_line_MHz": 37.3}}}, "structure": {"cell": {"a": 6.405, "b": 3.796, "c": 7.298, "beta": 90.18}, "sites": [["Zr", "1a", 0, 0, 0], ["Zr", "1b", 0.0662, 0.5, 0.3854], ["Ti", "1a", 0.5127, 0, 0.879], ["Ni", "1a", 0.9056, 0, 0.634], ["Ni", "1b", 0.1541, 0.5, 0.7501], ["Ni", "1b", 0.6891, 0.5, 0.1284], ["Pd", "1a", 0.392, 0, 0.2661], ["As", "1a", 0.2934, 0, 0.5959], ["As", "1a", 0.7739, 0, 0.322], ["As", "1b", 0.304, 0.5, 0.0513], ["As", "1b", 0.7734, 0.5, 0.7946]], "relaxed_in": "r²SCAN", "starting_structure": "a calculated one from the Open Quantum Materials Database"}, "ground_state": {"method": "r²SCAN", "program": "our DFT code", "energy_above_hull_meV_per_atom": 28, "magnetic_order": "none"}, "notes_on_the_results": {"notes": ["In 10²¹ V/m², Vzz comes out as −3.58 (asymmetry 0.79) at Pd. That isn't given as a value, since it's what is left of large parts that cancel, on which our codes have disagreed.", "By Löwdin's projections, As1's p orbital along the axis of Vzz holds 1.20 electrons, and the two across it 1.32 each on average; As3's p orbital along the axis of Vzz holds 1.30 electrons, and the two across it 1.32 each on average; As4's p orbital along the axis of Vzz holds 1.24 electrons, and the two across it 1.33 each on average. These counts move charge from anions to cations, so they compare only between sites with like neighbours, and to about 0.03 electron. In our tests an imbalance of under 0.2 electron followed the gradient poorly.", "The gradient at Ni1, Ni2 and Ni3 is less sure than the known error says. In our repeats of gradients over 0.3 × 10²¹ V/m² that passed our other checks, our DFT code's and VASP's sizes differed by over a quarter at 17 of 48 sites of Ni and 12 of 44 of Ir, against 4% of all others.", "At Zr1, Zr2, Ti, Ni1, Ni2 and Ni3, a coarser mesh of k-points may change the gradient by up to a quarter, or by 0.04 × 10²¹ V/m² where it is small.", "Where the asymmetry is near 1, Vzz's sign and axis say little."]}, "run_times": {"this_property": ["Our DFT code, r²SCAN single point with electric field gradients, 2 runs (11 atoms): 27 s (500 k-points) and 57 s (1,008 k-points) on 16 vCPUs (AMD EPYC).", "Our DFT code, r²SCAN single point (11 atoms, 500 k-points): 35 s on 16 vCPUs (AMD EPYC).", "Together these used 32 vCPU-minutes."]}}